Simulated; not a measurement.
{"formula": "Sr3AlHO4", "space_group": "I4/mcm", "property": "refractive index and optical absorption", "method": {"name": "r²SCAN by independent particles, moved to HSE06's gap, without excitons, local fields, phonons or spin–orbit coupling", "program": "dft", "known_error": "In our tests on 54 crystals with direct gaps over 1.2 eV, it missed the refractive index measured below the gap by 3% on average, while Abbe numbers were about a quarter too high, and absorption near the edge was often only half the measured."}, "notes": ["The onsets share the error of HSE06's gap. In our tests on 19 crystals other than halides to which it gave over 6 eV, HSE06 missed the measured gap, mostly an edge of absorption, by 0.65 eV on average, and was usually too narrow.", "Coordinates of k are in the reciprocal axes of the conventional cell.", "The remaining notes are on the crystal's structure and ground state.", "The gap in r²SCAN is typically 20 to 30% too narrow, by our tests."], "values": {"refractive_index_at_long_wavelengths": 1.81, "electronic_permittivity": 3.29, "refractive_index_at_589_nm": 1.84, "birefringence_at_long_wavelengths": 0.005, "birefringence_at_589_nm": 0.005, "abbe_number": 44, "onset_of_direct_absorption_at_1_per_μm_eV": 6.17, "onset_above_band_gap_eV": 0.12, "onset_of_direct_absorption_at_10_per_μm_eV": 6.58, "direct_absorption_at_589_nm_per_μm": 0, "efficiency_of_an_ideal_solar_cell_0.5_μm_thick_by_direct_absorption_percent": 0.0}, "structure": {"cell": {"a": 6.735, "c": 11.178}, "sites": [["Sr", "4a", 0, 0, 0.25], ["Sr", "8h", 0.1681, 0.6681, 0], ["Al", "4b", 0, 0.5, 0.25], ["O", "16l", 0.1428, 0.6428, 0.3518], ["H", "4c", 0, 0, 0]], "relaxed_in": "r²SCAN", "starting_structure": "a calculated one from the Open Quantum Materials Database"}, "ground_state": {"method": "r²SCAN", "program": "dft", "energy_above_hull_meV_per_atom": 0, "magnetic_order": "none"}, "notes_on_the_results": {"notes": ["Every transition is moved up by 0.86 eV, which makes the least direct gap 6.06 eV, as in HSE06. That is also its band gap, to within 0.02 eV.", "The transition across r²SCAN's least direct gap, at the zone-boundary point k = (0.5, 0.5, 0), is forbidden or nearly so: its Kane energy 2|p|²/m is under 0.01 eV. The first transition at that point whose mean Kane energy is 1 eV or more lies 0.72 eV higher.", "Some polarisation reaches 1 per μm at 6.14 eV, and at 6.49 eV all of them do, a spread of 0.35 eV. By axis, it is first reached at 6.49 eV across c and 6.14 eV along c.", "Up to 13 eV, the mean ε₂, smoothed, has a peak of 4.7 at 8.4 eV."]}, "run_times": {"this_property": ["HSE06 single point with band energies (18 atoms, 3×3×3 k-mesh, bands at 4 k-points): 15 s on 16 vCPUs (AMD EPYC).", "r²SCAN single point with independent-particle optics, 2 runs (18 atoms, 75 k-points): 14 s (1 k-point for the optics, 65 empty bands) and 2.0 min (85 empty bands) on 4 vCPUs (AMD EPYC).", "Together these used 13 vCPU-minutes."]}}